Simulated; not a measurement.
{"formula": "ZnWO4", "space_group": "P2/c", "property": "sound speeds, the Debye temperature, and rough estimates of the thermal conductivity", "method": {"name": "Christoffel's equation for sound, starting from the crystal as relaxed in SCAN", "program": "VASP 6.6.1", "run_in": "SCAN", "by_quantity": ["Debye temperature, longitudinal speed of sound, transverse speed of sound: SCAN, from the elastic constants"], "in_general": "The elastic constants, from strained cells in the ground state's own method, give the speeds and the Debye temperature. Cahill's model gives the conductivity of a glass, and Slack's formula a rough one for the crystal, with no scattering calculated and the anharmonicity guessed from Poisson's ratio. In our test on 51 measured crystals, with r²SCAN's elastic constants, Slack's was typically off by a factor of 2.6, either way. The ground state's own program gives the stresses. Our own scripts fit the elastic constants to them, and apply the published formulas."}, "values": {"longitudinal_sound_speed_of_a_polycrystal_in_km/s": 5.45, "shear_sound_speed_of_a_polycrystal_in_km/s": 2.6, "Debye_mean_of_the_sound_speeds_in_km/s": 2.89, "highest_sound_speed_in_any_direction_in_km/s": 6.24, "lowest_sound_speed_in_any_direction_in_km/s": 1.66, "acoustic_impedance_of_a_polycrystal_in_MRayl": 43.5, "Debye_temperature_from_the_elastic_constants_in_K": 389, "least_lattice_thermal_conductivity_at_300_K_by_Cahill's_model_in_W/(m_K)": 1.05, "lattice_thermal_conductivity_at_300_K_by_Slack's_formula_in_W/(m_K)": 2.8}, "structure": {"cell": {"a": 4.661, "b": 5.721, "c": 4.891, "beta": 90.47}, "sites": [["Zn", "2e", 0, 0.1817, 0.25], ["W", "2f", 0.5, 0.6849, 0.25], ["O", "4g", 0.2442, 0.1231, 0.5962], ["O", "4g", 0.2828, 0.3945, 0.0625]], "relaxed_in": "SCAN", "starting_structure": "a measured one from the Crystallography Open Database"}, "notes_on_the_results": {"notes": ["Sound, from the elastic constants by VASP's SCAN: in a polycrystal 5.45 km/s lengthwise and 2.60 in shear, from a bulk modulus of 165 GPa, a shear modulus of 53.9 GPa and a density of 7.97 g/cm³. Its acoustic impedance is 43.5 MRayl.", "The three waves' speeds in km/s are 5.61, 3.03 and 1.68 along a; 5.27, 2.91 and 1.66 along b; 6.17, 3.05 and 2.90 along c. Over all directions they range from 1.66 to 6.24.", "Debye temperature: 389 K, from a mean speed of 2.89 km/s, which is over the single crystal's directions and weights the slowest waves most.", "Cahill's model gives 1.05 W/(m K) at 300 K for the conductivity that its lattice would have as a glass, which is roughly the least that it could have.", "Slack's formula gives 2.8 W/(m K) at 300 K, for 12 atoms in the primitive cell and a Grüneisen parameter of 2.16, which is only guessed from Poisson's ratio, 0.35. No scattering of phonons was calculated."]}, "run_times": {"this_calculation": ["The learned potential PET-OMat, finite-difference Hessian to precondition DFT's relaxation, 9 runs (12 atoms): 10 to 11 s each on 4 vCPUs (AMD EPYC), summing to 91 s.", "VASP, SCAN relaxation in a fixed cell for the elastic constants, 9 runs (12 atoms, 144 k-points): from 5.7 min (3 steps) to 23 min (7 steps) on 16 vCPUs, summing to 1.8 h.", "Together these used 28 vCPU-hours."]}}